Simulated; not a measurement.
{"formula": "Y2CoSi", "space_group": "P2_1/m", "property": "orbital make-up of the electronic states", "method": {"name": "r²SCAN, with Löwdin's projections of the states", "program": "our DFT code", "known_error": "In our tests on 61 crystals, our DFT code and VASP agreed within 0.05 eV on a centre and 1 point on a share nine times in ten, but another choice of orbitals often changes a share by 10 to 60% of itself, and typically moves a centre by 0.1 eV, or by 0.3 for an early metal's d and 0.7 for a metal's p."}, "notes": ["Our DFT code projects the states on free atoms' orbitals, made orthogonal by Löwdin's method, and our own script averages over energy, so counts and shares are approximate.", "A shell's centre is the mean energy of the middle 80% of its filled states, over all its element's atoms, and its marks are the means around their 10% and 90% points. Its count includes its share of the bonds, so a formally empty shell has one too.", "Energies are from the Fermi level, and states are counted down to −12 eV, or −17 for Y 4d and Si 3p. A shell may have gaps between its marks, so its centre is a mean and needn't be a level. Weight in a distant band can pull a mark far out, and the centre too.", "Densities of states are of both spins, and are converged to about 5%, except beside narrow peaks and in dips. Those at the Fermi level are averaged over about 0.1 eV, so beside a steep edge they take in its tail.", "The rest of the states lies in shells that aren't named, such as most elements' outer s, or in no orbital, as between the atoms. Most metals' empty p shells aren't projected on, so their neighbours' counts and shares take in part of that weight.", "The d shell of Y is wide enough to take in part of the neighbours' states, so its weight in the filled states and at the Fermi level can be too high.", "The remaining notes are on the crystal's structure and ground state.", "r²SCAN puts the magnetic metals Cr, Fe and Co too low in energy beside many of their compounds, so one that has been made can seem unstable, most of all where that element is among its competing phases.", "r²SCAN can give a metal moments that are too large, or that the real one lacks, and can choose the wrong order."], "caution": "The crystal's structure or ground state is in some doubt; see the notes after the results.", "values": {"filled_shells": {"Y 4d": {"electrons_per_atom": 2.1, "centre_eV": -1.83, "lower_mark_eV": -5.2, "upper_mark_eV": -0.4}, "Co 3d": {"electrons_per_atom": 7.8, "centre_eV": -1.99, "lower_mark_eV": -3.2, "upper_mark_eV": -0.7}, "Si 3p": {"electrons_per_atom": 3.3, "centre_eV": -2.4, "lower_mark_eV": -4.1, "upper_mark_eV": -0.6}}, "states_at_the_fermi_level_per_eV_per_atom": 0.49, "mean_states_per_eV_per_atom_in_ranges_from_the_fermi_level": {"−1.5 to 0 eV": 1.06, "−0.3 to 0 eV": 0.45, "0 to 0.3 eV": 0.66, "0 to 1.5 eV": 0.84}, "shares_at_the_fermi_level_percent": {"Y 4d": 46, "Co 3d": 30, "Si 3p": 10, "the rest": 15}, "states_at_the_fermi_level_per_eV_per_atom_of_its_element": {"Y 4d": 0.45, "Co 3d": 0.59, "Si 3p": 0.2}}, "structure": {"cell": {"a": 5.794, "b": 4.078, "c": 7.94, "beta": 113.23}, "sites": [["Y", "2e", 0.2014, 0.25, 0.4192], ["Y", "2e", 0.718, 0.25, 0.9374], ["Co", "2e", 0.1538, 0.25, 0.7776], ["Si", "2e", 0.6451, 0.25, 0.2891]], "relaxed_in": "r²SCAN", "starting_structure": "a calculated one from the Alexandria database"}, "ground_state": {"method": "r²SCAN", "program": "our DFT code", "energy_above_hull_meV_per_atom": 88, "magnetic_order": "antiferromagnetic"}, "notes_on_the_results": {"notes": ["Within 1.5 eV of the Fermi level the density of states, per eV and atom and averaged over about 0.1 eV, is highest (1.48) at −1.20 eV. It stays above half of that from −1.68 to −0.28 eV, which reaches beyond those 1.5 eV. Within 1.5 eV of the Fermi level it is lowest (0.45) at −0.15 eV.", "The remaining notes are on the crystal's structure and ground state.", "Another structure of this formula, one from OQMD in space group Amm2, lies 16 meV per atom below the crystal."]}, "run_times": {"this_property": ["Our DFT code, r²SCAN single point with density of states (8 atoms, 315 k-points, 1,728-point k-mesh for the density of states, spin-polarised): 2.3 min on 16 vCPUs (AMD EPYC)."]}}